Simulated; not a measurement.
{"formula": "Ba3(SH)4S", "space_group": "P-3m1", "property": "effective masses", "method": {"name": "r²SCAN+rVV10 without spin–orbit coupling or phonons, as the bare bands' conductivity masses, averaged over each edge's carriers at 300 K", "program": "The DFT code and BoltzTraP2 26.3.1", "known_error": "In our tests against HSE06 with spin–orbit coupling, r²SCAN's mean masses were 8% off for the electrons of 12 semiconductors and 13% off for the holes of nine, which were mostly too light."}, "notes": ["A carrier's mass is the harmonic mean over directions.", "The distance to the next band is the least at one k-point, among the states within 0.1 eV of the edge.", "Spin–orbit coupling splits a degenerate valence top, and can make the holes' density-of-states mass lighter.", "The remaining notes are on the crystal's structure and ground state.", "The gap in r²SCAN+rVV10 is typically 20 to 30% too narrow, by our tests."], "values": {"electron_mass_mₑ": 0.94, "electron_masses_by_direction_mₑ": {"in the ab plane": 0.7, "along c": 2.9}, "electron_density_of_states_mass_mₑ": 2.1, "effective_density_of_conduction_states_at_300_K_per_cm3": 7.8e+19, "conduction_bottom_at": "M", "distance_to_the_next_conduction_band_eV": 0.52, "hole_mass_mₑ": 2.7, "hole_masses_by_direction_mₑ": {"in the ab plane": 1.9, "along c": 16}, "hole_density_of_states_mass_mₑ": 3.9, "effective_density_of_valence_states_at_300_K_per_cm3": 2e+20, "valence_top_at": "Γ", "distance_to_the_next_valence_band_eV": 0.0}, "structure": {"cell": {"a": 4.792, "c": 15.851}, "sites": [["Ba", "1a", 0, 0, 0], ["Ba", "2d", "1/3", "2/3", 0.3882], ["H", "2d", "1/3", "2/3", 0.1776], ["H", "2d", "1/3", "2/3", 0.7905], ["S", "1b", 0, 0, 0.5], ["S", "2d", "1/3", "2/3", 0.093], ["S", "2d", "1/3", "2/3", 0.7058]], "relaxed_in": "r²SCAN+rVV10", "starting_structure": "a calculated one, made by putting other elements into a structure from the Materials Project or the Crystallography Open Database and relaxing it with the learned potential PET-OMat"}, "ground_state": {"method": "r²SCAN+rVV10", "program": "dft", "energy_above_hull_meV_per_atom": 83, "magnetic_order": "none"}, "notes_on_the_results": {"notes": ["Two bands meet at the valence top, to within 5 meV."]}, "run_times": {"this_property": ["r²SCAN+rVV10 single point with band energies (12 atoms, 36 k-points, bands at 27 k-points): 9 s on 4 vCPUs (Intel Xeon).", "r²SCAN+rVV10 single point with band energies, 4 runs (12 atoms, 36 k-points): from 8 s (bands at 194 k-points) to 16 s (bands at 320 k-points) on 16 vCPUs (Intel Xeon), summing to 44 s.", "BoltzTraP2, band interpolation and Boltzmann transport (12 atoms, 6 bands, 447 irreducible k-points): 3 s on 4 vCPUs (AMD EPYC).", "Together these used 13 vCPU-minutes."]}}